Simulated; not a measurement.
{"formula": "TlMoH2Cl8", "space_group": "P-1", "property": "band gap", "method": {"name": "HSE06, without phonons or spin–orbit coupling", "program": "dft", "known_error": "In our one test on a magnet of a 4d or 5d metal HSE06's gap was about 2 eV wider than the measured one, and in 44 magnetic insulators of 3d metals it missed by 0.7 eV on average."}, "notes": ["The least direct gap is taken within one spin.", "Spin–orbit coupling, which is left out, may narrow this gap.", "In our tests on 202 insulators with thallium, it took 0.15 eV off the gap in the median, and up to 1.0.", "An atomic sphere holds only a third to three quarters of a 4d or 5d ion's spin.", "Coordinates of k are in the reciprocal axes of the conventional cell.", "The remaining notes are on the crystal's structure and ground state.", "r²SCAN+U+rVV10 can choose the wrong magnetic order, or give one to a crystal that really has none."], "caution": "The crystal's structure or ground state is in some doubt; see the notes after the results.", "values": {"band_gap_eV": 1.22, "gap_type": "indirect", "valence_top_at": "zone-boundary point k = (0, 0.5, 0.5)", "conduction_bottom_at": "zone-boundary point k = (0.5, 0.5, 0)", "least_direct_gap_eV": 1.42, "least_direct_gap_at": "zone-boundary point k = (0, 0, 0.5)", "band_gap_with_spin_orbit_eV": null, "sizes_of_the_largest_moments_within_atomic_spheres_μB": {"Mo": 0.69}}, "structure": {"cell": {"a": 6.265, "b": 5.984, "c": 7.616, "alpha": 77, "beta": 84.68, "gamma": 79.66}, "sites": [["Tl", "1a", 0, 0, 0], ["Mo", "1g", 0, 0.5, 0.5], ["H", "2i", 0.4073, 0.3785, 0.1905], ["Cl", "2i", 0.2037, 0.1345, 0.5583], ["Cl", "2i", 0.3033, 0.6512, 0.3368], ["Cl", "2i", 0.1091, 0.5588, 0.7714], ["Cl", "2i", 0.4518, 0.2037, 0.1082]], "relaxed_in": "r²SCAN+U+rVV10 (U = 2.7 eV on Mo)", "starting_structure": "a calculated one from the Alexandria database"}, "ground_state": {"method": "r²SCAN+U+rVV10", "program": "dft", "energy_above_hull_meV_per_atom": 73, "band_gap_eV": 0.77, "band_gap_with_spin_orbit_eV": 0.76, "magnetic_order": "ferromagnetic"}, "notes_on_the_results": {"notes": ["Both edges belong to the majority spin.", "HSE06 with spin–orbit coupling isn't set up here for magnets. The change that the coupling makes in r²SCAN+U+rVV10 would leave a gap of 1.21 eV, but what it does to this partly filled shell there needn't hold in HSE06.", "The remaining notes are on the crystal's structure and ground state.", "The crystal's relaxation moved far from the starting structure.", "The crystal's strongest bonds, judged by their lengths, formed chains before its relaxation, and now form a three-dimensional network.", "The gap in r²SCAN+U+rVV10 may be too narrow, but a U on Mo or W can also open a gap in a crystal that is really a metal."]}, "run_times": {"this_property": ["HSE06 single point with band energies, 2 runs (12 atoms, 30 k-points, bands at 7 k-points, spin-polarised): 39 to 62 s each on 16 vCPUs (Intel Xeon).", "PBEsol+U single point, 2 runs (12 atoms, 12 k-points, spin-polarised): 13 to 17 s each on 4 vCPUs (Intel Xeon).", "PBEsol+U search for the lowest filling of the orbitals (12 atoms, 12 k-points, spin-polarised, light settings): 79 s on 4 vCPUs (Intel Xeon).", "Together these used 34 vCPU-minutes."]}}